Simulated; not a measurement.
{"formula": "MgAl2TiO6", "space_group": "R3", "property": "point defect", "of": {"defect": "Gd on Mg's site"}, "method": {"name": "HSE06 supercell at one k-point, with the atoms held where r²SCAN left them after a search in PBEsol, and corrected for its size, with the 4f electrons of Gd held in the core, as many as Gd³⁺ has", "program": "VASP 6.6.1, with our DFT code for the band gap and the permittivities, and pydefect 0.10.1 for the correction", "known_error": "This sort of defect wasn't checked systematically, but donors' levels deeper than 0.1 eV were 0.3 eV from measured ones on average, and anion vacancies' 0.5 eV; any level at which the 4f shell of Gd gains or loses an electron is missing, and so is any charge that needs one."}, "notes": ["Charges from +1 to −1 were calculated, in a supercell of 80 atoms whose images lie 9.8 Å apart. There, at one mean-value k-point, away from Γ, VASP relaxed ten defect structures with PBEsol, and then, with r²SCAN, the best at each charge that the defect held. A relaxation stops, often at its first step in the second functional, once it is predicted to gain under 4 meV more in the first or 8 meV in the second, and that gain is counted. One that runs out of steps may have up to 50 meV left. The size correction (after Kumagai and Oba) uses a static permittivity of 13.8 to 15.0 by axis.", "Only the nearest neighbours are listed, so longer bonds may be left out.", "In such a compound of Ti, HSE06's gap may be too wide as well as too narrow, and the levels' depths err with it.", "The remaining notes are on the crystal's structure and ground state.", "In a wide-gap oxide of Ti, V, Nb, Ta, Mo or W, the gap in r²SCAN is typically 0 to 15% below the measured edge of absorption, by our tests."], "caution": "Some of these results are doubtful; see the notes after them.", "structure": {"cell": {"a": 4.918, "c": 13.263}, "sites": [["Mg", "3a", 0, 0, 0], ["Al", "3a", 0, 0, 0.2132], ["Al", "3a", 0, 0, 0.7088], ["Ti", "3a", 0, 0, 0.5036], ["O", "9b", 0.03, 0.3474, 0.7814], ["O", "9b", 0.0552, 0.7004, 0.2782]], "relaxed_in": "r²SCAN", "starting_structure": "a calculated one from the Alexandria database"}, "values": {"host_band_gap_eV": 5.24, "stable_charges": [1, 0], "further_charges_may_be_stable": true, "transition_levels": [{"charges": "+1/0", "above_valence_band_eV": 4.28, "below_conduction_band_eV": 0.96}]}, "ground_state": {"method": "r²SCAN", "program": "our DFT code", "energy_above_hull_meV_per_atom": 46, "magnetic_order": "none"}, "notes_on_the_results": {"notes": ["VASP then ran HSE06 on two of the defect's structures and on the perfect cell, with the atoms held. Those are the states that were stable in r²SCAN or might become so, and the hybrid hasn't tested any other charge. The valence-band top is the perfect cell's highest level, moved by r²SCAN's step from its k-point to the true top, and the gap of 5.2 eV is HSE06's by our DFT code.", "As the Fermi level rises through the gap, the defect's charge goes from +1 to 0. (+1/0) lies 4.28 eV above the valence-band top and 0.96 eV below the conduction-band bottom. No negative state was found to be stable in the gap (but no starting structure put a second electron into the first one's distortion).", "Counting from the valence-band top, the study from r²SCAN's energies, in the same gap, has (+1/0) at 4.07 eV. That study's energy at a charge of 0 isn't plain r²SCAN's, whose self-interaction tends to spread a carrier. The trapped electron's energy is taken from its orbital, as calculated in the same structure without that carrier.", "At a charge of +1, it has 6 O at 2.13 to 2.44 Å, where Mg had 6 O at 2.00 to 2.16 Å, and lies 0.4 Å off the site. At a charge of 0, with one unpaired electron and 94% of the atoms' spin on one Ti, it has 6 O at 2.11 to 2.45 Å, where Mg had 6 O at 2.00 to 2.16 Å, and lies 0.4 Å off the site.", "With self-interaction taken out, the study in r²SCAN traps an electron 1.17 eV from the conduction-band bottom, at a charge of 0. Methods can differ by half an eV or more on such a carrier, even on one structure.", "The 4f electrons of Gd are held in the core, so any band edge, level or trapping that they would bring is left out. At a charge of −1 the extra electrons spread widely from each of the search's usual starting structures that settled in PBEsol, whose conduction band lies too low. So four distorted starting structures were relaxed again at a k-point where that band lies 0.06 eV higher. None gave a settled structure with those electrons localised in the gap. A DX centre isn't ruled out."]}, "run_times": {"this_property": ["Our DFT code, r²SCAN single point (10 atoms, 100 k-points): 6 s on 4 vCPUs (Intel Xeon).", "Our DFT code, HSE06 single point with band energies (10 atoms, 4×4×4 k-mesh, bands at 2 k-points): 18 s on 16 vCPUs (Intel Xeon).", "Our DFT code, r²SCAN single point with band energies (10 atoms, 6×6×6 k-mesh, bands at 4 k-points): 11 s on 4 vCPUs (Intel Xeon).", "Our DFT code, r²SCAN DFPT Γ-point phonons, permittivity and Born charges with their ground state (10 atoms, 100 k-points, further k-points of its own for the field's response): 15 s on 16 vCPUs (Intel Xeon).", "pydefect, finite-size charge corrections, 14 runs: 1 to 3 s each on 4 vCPUs, summing to 30 s.", "Its runs, timed or not, include those on the perfect crystal, and the semilocal search for the defect's structures."]}}